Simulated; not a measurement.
{"formula": "K2Mg(CO3)2", "space_group": "R-3m", "property": "a first look at the mean thermal expansion and, from orthorhombic up, each axis's", "method": {"name": "quasi-harmonic phonons in a learned potential, starting from the crystal as relaxed in r²SCAN", "program": "the learned potential PET-MAD", "settings": {"potential": "PET-MAD"}, "run_in": "PET-MAD", "by_quantity": ["bulk modulus: PET-MAD, Reuss's bound at 300 K, on a structure that the potential relaxed and DFT didn't", "Grüneisen parameter: PET-MAD, quasi-harmonic to first order, on a structure that the potential relaxed and DFT didn't, at 300 K", "heat capacity: PET-MAD, quasi-harmonic to first order, at constant pressure, on a structure that the potential relaxed and DFT didn't, at 300 K", "linear thermal expansion: PET-MAD, quasi-harmonic to first order, on a structure that the potential relaxed and DFT didn't, at 300 K; a mean over directions"], "in_general": "The potential, not DFT, relaxes the crystal, whose phonons are calculated with it pulled and pushed. Grüneisen's relation gives the expansion, at the volume of 0 K. A potential's phonons can change erratically with strain. Which axis expands most is often wrong. The potential gives the forces and stresses. Our own scripts relax the crystal and take its compliance and force constants by finite differences, phonopy interpolates those, and the scripts sum over the modes.", "caveats": ["This first-order formula was chosen here over the full quasi-harmonic one because it matched measured expansions better, and this crystal may have been among those compared."]}, "caution": "Some of these results are doubtful; see the notes after them.", "values": {"mean_linear_thermal_expansion_at_300_K_by_a_learned_potential_in_10⁻⁶/K": 21.2, "mean_linear_thermal_expansion_from_300_to_1000_K_by_a_learned_potential_in_10⁻⁶/K": null, "mean_Grüneisen_parameter_at_300_K_by_a_learned_potential": 1.44, "thermal_pressure_coefficient_at_300_K_by_a_learned_potential_in_MPa/K": 3.31, "Reuss_bulk_modulus_at_300_K_by_a_learned_potential_in_GPa": "48.2 (and 55.7 at 0 K without vibrations)", "heat_capacity_at_constant_pressure_at_300_K_by_a_learned_potential_in_J/(K·mol_of_atoms)": 17.2, "thermal_expansion_along_a_at_300_K_by_a_learned_potential_in_10⁻⁶/K": 8.1, "thermal_expansion_along_b_at_300_K_by_a_learned_potential_in_10⁻⁶/K": 8.1, "thermal_expansion_along_c_at_300_K_by_a_learned_potential_in_10⁻⁶/K": 47.4}, "structure": {"cell": {"a": 5.154, "c": 17.184}, "sites": [["K", "6c", 0, 0, 0.2103], ["Mg", "3a", 0, 0, 0], ["C", "6c", 0, 0, 0.404], ["O", "18h", 0.1443, 0.8557, 0.5947]], "relaxed_in": "r²SCAN", "starting_structure": "a calculated one from the Materials Project"}, "notes_on_the_results": {"notes": ["Thermal expansion, quasi-harmonic to first order, in the learned potential PET-MAD, which learned r²SCAN. The potential itself relaxed the crystal, to 11.97 Å³ per atom, and every value here is for that structure, which DFT didn't relax. The phonons are on a dense mesh, with the crystal pulled and pushed a little. The axes are those of its cell in R-3m, with a = 5.17 and c = 17.09 Å. The values along them are very unsure: the length of our pulls alone can part two equivalent directions by 10 × 10⁻⁶/K, as it did when hcp Zr was treated as orthorhombic. It leaves out electrons, spins, defects, melting and other changes of phase, and any anharmonicity beyond the modes' shift with strain.", "At 300 K the mean linear coefficient is 21.2 × 10⁻⁶/K: 8.1 across c and 47.4 along c. The mean coefficient is 12.9 at 100 K, 19.2 at 200 K and 22.2 at 400 K. By 500 K its length along an axis has changed by over 1.7%, beyond which this first-order theory isn't trusted. At face value, and if the crystal stays solid, it gives an average of 23.0 from 300 to 1000 K, which isn't counted as a result. The modes and the stiffness are kept as at 0 K, so a real crystal's coefficient usually rises further when hot.", "At 300 K the coefficient is the mean Grüneisen parameter, 1.44, times the heat capacity, 2.30 J/(K cm³), over three times the bulk modulus, 52.0 GPa by Reuss's bound, all at the volume that zero-point motion gives at 0 K. The first two multiply to the thermal pressure coefficient, by which the pressure rises at fixed volume: 3.31 MPa/K.", "The lowest third of the modes, at 140 cm⁻¹ on average and with 45% of their kinetic energy on O, have a Grüneisen parameter of 1.86, and add 13.0 × 10⁻⁶/K to the mean coefficient. For the middle third (302 cm⁻¹, 61% on O) those are 1.29 and 7.9, and for the highest (1051 cm⁻¹, 57% on O) 0.18 and 0.3.", "If the cell were held, the thermal pressure would grow by 3.20 across c and 3.35 along c, in MPa/K. The compliances that turn that into strain, at the volume of 0 K, are S₁₁ + S₁₂ = 5.29, S₁₃ = −2.63 and S₃₃ = 19.2 per TPa.", "Zero-point motion changes the static crystal's volume by +1.29%, and warming to 300 K by a further +1.28%. That takes the bulk modulus from the static crystal's 55.7 GPa to 48.2. The heat capacity at 300 K is 16.8 J/(K·mol of atoms) at constant volume, and 17.2 at constant pressure."], "on_the_method": {"caveats": ["The phonons are on a dense mesh, with the crystal pulled and pushed a little. The axes are those of its cell in R-3m, with a = 5.17 and c = 17.09 Å. The values along them are very unsure: the length of our pulls alone can part two equivalent directions by 10 × 10⁻⁶/K, as it did when hcp Zr was treated as orthorhombic. It leaves out electrons, spins, defects, melting and other changes of phase, and any anharmonicity beyond the modes' shift with strain."]}}, "run_times": {"this_calculation": ["The learned potential PET-MAD, relaxation (11 atoms): 16 s on 4 vCPUs (AMD EPYC).", "The learned potential PET-MAD, relaxation, and quasi-harmonic phonons in supercells (11-atom unit cell): 2.0 min on 4 vCPUs (AMD EPYC).", "Together these used 9.0 vCPU-minutes."]}}